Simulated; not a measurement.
{"formula": "ZnBeTe2", "space_group": "R3m", "property": "Bader charges", "method": {"name": "r²SCAN+rVV10, with Bader's analysis of the density", "program": "our DFT code", "known_error": "In our tests on over 100 crystals, our DFT code's and VASP's mean charges of an element differed by 0.01 e in the median, and by about 0.3 e at most, in perchlorates, where our DFT code's match a calculation with all the electrons."}, "notes": ["Sites are numbered by element in the order of the structure's list, and are given only where an element's atoms differ by 0.05 e or more.", "A Bader charge is not an oxidation state: in a salt it's usually smaller, and in an alloy it also counts how the atoms share the space.", "Our own script averages the atoms' charges, and gives any maximum of the density on a bond between two like atoms of a non-metal or metalloid to those atoms.", "The values leave out spin–orbit coupling.", "The remaining notes are on the crystal's structure and ground state.", "The gap in r²SCAN+rVV10 is typically 20 to 30% too narrow, by our tests.", "With spin–orbit coupling a gap in r²SCAN+rVV10 is usually too narrow, so it needn't be nearer the real one than the gap without."], "structure": {"cell": {"a": 4.146, "c": 20.369}, "sites": [["Zn", "3a", 0, 0, 0], ["Be", "3a", 0, 0, 0.4988], ["Te", "3a", 0, 0, 0.1286], ["Te", "3a", 0, 0, 0.6184]], "relaxed_in": "r²SCAN+rVV10", "starting_structure": "a calculated one from the Alexandria database"}, "values": {"mean_charges_e": {"Zn": 0.57, "Be": 1.55, "Te": -1.06}, "charges_of_unlike_sites_e": {"Te1": -1.28, "Te2": -0.83}, "mean_basin_volumes_Å3": {"Zn": 16.2, "Be": 3.3, "Te": 40.8}}, "ground_state": {"method": "r²SCAN+rVV10", "program": "our DFT code", "energy_above_hull_meV_per_atom": 28, "magnetic_order": "none"}, "run_times": {"this_property": ["Our DFT code, r²SCAN+rVV10 single point with Bader charges (4 atoms, 392 k-points): 16 s on 4 vCPUs (AMD EPYC)."]}}